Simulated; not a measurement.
{"material": "amorphous Ge₂₆Sb₁₃Te₅₅S₆", "family": "selector and phase-change alloys", "design": {"base": "Te", "second": "Sb", "second_percent": 13, "third": "Ge", "third_percent": 26, "fourth": "S", "fourth_percent": 6}, "nominal_atomic_percent": {"Ge": 26.0, "S": 6.0, "Sb": 13.0, "Te": 55.0}, "method": "A learned potential (a NEP) cooled 6 melts of about 100 atoms (starting temperature 1200 K) at 0.7 to 2.1 K/ps, under 0.3 GPa, and another, PET-MAD, annealed them. r²SCAN+rVV10 then relaxed each glass's atoms and volume at 0 K. The melts were cooled under a load, which was chosen to bring six trial glasses near their measured densities. So fast a quench leaves more disorder than a real glass has, and the composition may really crystallise or unmix. The cells were relaxed in r²SCAN+rVV10 at one k-point, without spin, first by VASP and then more tightly by our DFT code, which moved a cell's atoms by up to 0.33 Å. The density, the neighbours, the spectrum and HSE06's levels are our DFT code's, of the cells as it left them. The moduli, the formation energy and any dielectric constant are VASP's, of the cells as VASP had left them. A cell counts as relaxed if no force is over 0.15 eV/Å. A learned potential proposes how the ions follow a strain or a field, and directions in which it slides are pinned. That can leave one cell's modulus a fifth too high. The moduli are Voigt's averages, an upper bound. Neighbours are counted within 0.4 Å of the sum of their covalent radii but not across four-membered rings, and their means are over the atoms. The mean bond length averages each kind of bond's median. The formation energy is from the elements' crystals and molecules, whose runs had their own cutoff and k-meshes, with no correction. The electrons' responses are plain r²SCAN's. The spectrum is our DFT code's, of independent electrons on a 2×2×2 mesh, with the empty bands raised by HSE06's shift. Tauc's line is fitted where α is 100,000 to 400,000 per cm. The index is at 1550 nm, from that spectrum alone. The index leaves out the defects' absorption, below the Tauc gap or under 0.25 eV in r²SCAN. A nearly gapless cell's index can be a fifth from the others'. In plain r²SCAN the mean gap of the cells is 0.41 eV at Γ, but 0.28 eV on the spectrum's mesh, so a gap at Γ can overstate a cell's band gap.", "check_against_measurements": {"summary": "Against measurements on chalcogenide films and glasses, this method's mean error, and its root-mean-square error in a change, were: density 3% low and 4% (32 cases, and 1 with no value); Young's modulus 14% low and 20% (32 cases); index 7% high and 11% (18 cases); dielectric constant κ 4% high and 24% (8 cases, and 2 with no value); Tauc gap 22% low and 29% (27 cases). Over amorphous materials of all sorts, they were 1% high and 2% for 50 bond lengths, and 1% high and 13% for 53 coordination numbers. Between like materials the Tauc gap did no better than predicting no change. There were too few cases to judge dielectric constant κ. No formation energy or thermal conductivity was compared. The check didn't have our DFT code's relaxation, spectra and levels, so the errors with those are untested.", "properties": {"density": {"bar": "met", "least_change_taken_as_resolved": "10%"}, "Young's modulus": {"bar": "missed, with an error in a change of 20%, against a bar of 13% and 44% for predicting no change", "least_change_taken_as_resolved": "22%"}, "refractive index": {"bar": "missed, with an error in a change of 11%, against a bar of 3.5% and 22% for predicting no change", "least_change_taken_as_resolved": "13%"}, "mean bond length": {"bar": "missed, with an error in a change of 2.7% among films, against a bar of 2% and 22% for predicting no change", "least_change_taken_as_resolved": "4%"}, "mean coordination number": {"bar": "missed, with an error in a change of 13% (15% among films), against a bar of 10% and 69% for predicting no change", "least_change_taken_as_resolved": "17%"}}, "failed": {"Tauc gap, between like materials": "an error in a change of 29%, against a bar of 9% and 24% for predicting no change"}}, "density_g_per_cm3": {"mean": 5.448, "standard_error": 0.029, "cells": 6}, "youngs_modulus_gpa": null, "refractive_index": {"mean": 4.424, "standard_error": 0.05, "cells": 6}, "tauc_gap_ev": {"mean": 0.594, "standard_error": 0.035, "cells": 6}, "mean_coordination": {"mean": 2.717, "standard_error": 0.026, "cells": 6}, "mean_bond_length_angstrom": {"mean": 2.722, "standard_error": 0.007, "cells": 6}, "formation_energy_ev_per_atom": {"mean": 0.015, "standard_error": 0.003, "cells": 6}, "reuss_lower_bound_on_youngs_modulus_gpa": null, "neighbours": {"Ge": {"Ge": {"number": 0.218, "median_distance_angstrom": 2.494}, "S": {"number": 0.359, "median_distance_angstrom": 2.321}, "Sb": {"number": 0.026, "median_distance_angstrom": 2.701}, "Te": {"number": 2.846, "median_distance_angstrom": 2.697}}, "S": {"Ge": {"number": 1.556, "median_distance_angstrom": 2.321}, "Sb": {"number": 0.611, "median_distance_angstrom": 2.509}}, "Sb": {"Ge": {"number": 0.051, "median_distance_angstrom": 2.701}, "S": {"number": 0.282, "median_distance_angstrom": 2.509}, "Te": {"number": 2.885, "median_distance_angstrom": 2.89}}, "Te": {"Ge": {"number": 1.345, "median_distance_angstrom": 2.697}, "Sb": {"number": 0.682, "median_distance_angstrom": 2.89}, "Te": {"number": 0.285, "median_distance_angstrom": 2.81}}}, "spectrum": {"note": "Near and below the gap it includes the defect states that so fast a quench leaves. There one cell's transition can dominate, and so coarse a mesh can exaggerate it. Points that those lowest transitions dominate are left out.", "photon_energy_ev": [0.1, 1.1, 1.6, 2.1, 2.6, 3.1, 3.6], "epsilon_2": [0.0, 6.867, 13.003, 15.493, 17.005, 16.314, 14.489]}, "each_cells_hse06_gap_between_levels_at_gamma_ev": [0.842, 0.644, 0.415, 0.413, 0.492, 0.896], "hse06_shift_of_the_spectrum_ev": 0.279, "each_cells_refractive_index": [4.345, 4.553, 4.312, 4.543, 4.526, 4.316], "notes_on_the_results": {"why_null": "Values of youngs_modulus_gpa and reuss_lower_bound_on_youngs_modulus_gpa that aren't known to be sound are left out.", "remarks": ["2 of the 6 melts showed Bragg peaks at first, and ended amorphous only when cooled again, faster.", "Cell 2 gave no response to a field. As VASP had left it, its gap in r²SCAN is under 0.25 eV, which is too narrow for a finite field.", "Cell 3 gave no response to a field. As VASP had left it, its gap in r²SCAN is under 0.25 eV, which is too narrow for a finite field.", "Cell 4 gave no response to a field. As VASP had left it, its gap in r²SCAN is under 0.25 eV, which is too narrow for a finite field.", "HSE06's highest filled and lowest empty levels at Γ may be a defect's.", "HSE06's shift is how much further apart it puts the six levels on each side of the gap, on average, than r²SCAN does.", "Tauc's line is fitted to the cells' mean r²SCAN spectrum of independent electrons, raised by HSE06's shift, where α is 100,000 to 400,000 cm⁻¹.", "The cells that have a spectrum have a mean density of 5.448 g/cm³.", "These cells' mean spectrum absorbs at the index's wavelength (α is about 40,000 cm⁻¹), so that figure is the real part."]}, "run_times": ["melt and quench on a learned NEP in LAMMPS, and an anneal on PET-MAD-S 1.6, 6 runs (96 to 104 atoms): 1,184 to 1,443 s each on 4 vCPUs (AMD EPYC).", "r²SCAN+rVV10 relaxation in our DFT code, 6 runs (96 to 104 atoms): 100 to 283 s each on 8 vCPUs (AMD EPYC, Intel Xeon).", "r²SCAN optical spectrum and HSE06 levels in our DFT code, 6 runs (96 to 104 atoms): 128 to 231 s each on 16 vCPUs (AMD EPYC, Intel Xeon)."]}